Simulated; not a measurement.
{"formula": "K2TlVTe4", "space_group": "I-42m", "property": "effective masses", "method": {"name": "r²SCAN+rVV10 without spin–orbit coupling or phonons, as the bare bands' conductivity masses, averaged over each edge's carriers at 300 K", "program": "The DFT code and BoltzTraP2 26.3.1", "known_error": "In our tests against HSE06 with spin–orbit coupling, r²SCAN's mean masses were 8% off for the electrons of 12 semiconductors and 13% off for the holes of nine, which were mostly too light."}, "notes": ["A carrier's mass is the harmonic mean over directions.", "The distance to the next band is the least at one k-point, among the states within 0.1 eV of the edge.", "Spin–orbit coupling on its heavy atoms can change the masses markedly.", "Coordinates of k are in the reciprocal axes of the conventional cell.", "The remaining notes are on the crystal's structure and ground state.", "Without spin–orbit coupling, a narrow gap in r²SCAN+rVV10 of a compound of Sb, Te, Hg or Tl can be too wide as well as too narrow.", "With spin–orbit coupling a gap in r²SCAN+rVV10 is usually too narrow, so it needn't be nearer the real one than the gap without."], "structure": {"cell": {"a": 8.345, "c": 8.116}, "sites": [["K", "4c", 0, 0.5, 0], ["Tl", "2a", 0, 0, 0], ["V", "2b", 0, 0, 0.5], ["Te", "8i", 0.1679, 0.1679, 0.3104]], "relaxed_in": "r²SCAN+rVV10", "starting_structure": "a calculated one from the Alexandria database"}, "values": {"electron_mass_mₑ": 1.3, "electron_masses_by_direction_mₑ": {"in the ab plane": 1.7, "along c": 0.83}, "electron_density_of_states_mass_mₑ": 1.2, "effective_density_of_conduction_states_at_300_K_per_cm3": 3.3e+19, "conduction_bottom_at": "zone-boundary point k = (1, 0, 0)", "distance_to_the_next_conduction_band_eV": 0.54, "hole_mass_mₑ": 0.85, "hole_masses_by_direction_mₑ": {"in the ab plane": 0.77, "along c": 1.1}, "hole_density_of_states_mass_mₑ": 0.83, "effective_density_of_valence_states_at_300_K_per_cm3": 1.9e+19, "valence_top_at": "zone-boundary point k = (1, 0, 0)", "distance_to_the_next_valence_band_eV": 0.03}, "ground_state": {"method": "r²SCAN+rVV10", "program": "dft", "energy_above_hull_meV_per_atom": 47, "magnetic_order": "none"}, "run_times": {"this_property": ["r²SCAN+rVV10 single point with band energies, 2 runs (8 atoms, 5×5×5 k-mesh): 14 s (bands at 27 k-points) and 15 s (bands at 43 k-points) on 4 vCPUs (Intel Xeon).", "r²SCAN+rVV10 single point with band energies, 4 runs (8 atoms, 5×5×5 k-mesh): from 11 s (bands at 182 k-points) to 30 s (bands at 320 k-points) on 16 vCPUs, summing to 73 s.", "BoltzTraP2, band interpolation and Boltzmann transport (8 atoms, 6 bands, 336 irreducible k-points): 8 s on 4 vCPUs (AMD EPYC).", "Together these used 22 vCPU-minutes."]}}